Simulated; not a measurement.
{"film": "amorphous ZrSiO₄", "guest": "Sc", "method": "Plane-wave PAW DFT in our DFT code, at Γ, in fixed periodic cells with one added atom of the guest. Many starts were proposed by a learned potential, and r²SCAN found every structure here, with a cutoff of 330 eV, coarse grids and a held total spin. Energies are single points at those structures, with a free spin and the program's search for lower electronic states, in r²SCAN, r²SCAN+rVV10 and PBEsol at 570 eV, and in HSE06 and DD-PBE0 at 510 eV. (The cutoffs are smooth, and the program's warnings quote their upper ends, 10% higher.) Another method may prefer another site, spin or path than r²SCAN's. DD-PBE0 is PBE0 with 1/ε∞ of exact exchange, here 0.3. A full shell with a wide gap was tested for a magnetic state only in r²SCAN. There is no spin–orbit coupling, and no thermal or zero-point term. A cell's highest filled and lowest empty Kohn–Sham levels are given where they lie at the guest, shifted for its images, which can put them outside the gap.", "cells": "The film is modelled by 6 periodic cells, with no surface, which were chosen from 8 for a low energy, a wide gap and few dangling bonds. First the learned potential PET-MAD-S 1.6 quenched them from the melt at a median rate of about 70 K/ps, with springs to keep hot anions from pairing. r²SCAN, in an earlier build of our DFT code, then aged each by keeping whichever of over 100 local disturbances lowered it, and r²SCAN+rVV10 relaxed it to zero stress. This record uses 2 of them.", "check_against_measurements": "We found no measured energy of solution or charge level to check these against. Ten ions' bonds in silica, two silicate glasses and As₂Se₃ were a mean of 3.7% from those in X-ray absorption, and mostly too long, which missed our mark of 3%. The measured ions have compensating charges nearby, which these lack, and six are in a glass of another composition.", "known_errors": "Cells scatter by a median 0.14 eV, and in 10 trials another seed's first search moved the stablest energy by a mean of 0.15 eV (each about 6% of a typical one), and at worst by 0.65 eV. In cells four times as large, 9 energies at charge +1 moved by a mean of 0.02 eV (about 1%), 16 at +2 by 0.10 eV (2%), and 10 at higher charges by 0.25 eV (5%), and at worst by 0.53 eV. About a tenth of charged sites have a potential that is centred away from the guest, and can be further off. VASP's r²SCAN, at the same structures, differed from 21 energies of solution by a mean of 0.04 eV (1.5%). A search twice as hard found a site over 0.1 eV lower for 16 of 81 charges, and ended that much higher for 3. Real films have rarer and deeper sites, and other defects, than a few small cells do, and their density may differ.", "film_alone": {"atoms_in_a_cell": {"O": 72, "Si": 18, "Zr": 18}, "density_g_per_cm3": 3.84, "r²SCAN_permittivity_at_Γ_as_a_median_of_three_cells": {"static": 10.43, "optical": 3.29}, "gap_at_Γ_eV": {"r²SCAN": 4.34, "r²SCAN+rVV10": 4.32, "PBEsol": 3.81, "HSE06": 5.51, "DD-PBE0": 6.78}}, "definitions": "An energy of solution is that of moving one atom from its own crystal (hcp Sc, relaxed in each semilocal method on a dense mesh), or from the vacuum, to the lowest site found in a cell. Any electrons go to or from the middle of that method's gap. A real contact sets another Fermi level, and each eV higher adds the charge × 1 eV, so a negative energy needn't mean that the metal dissolves. A charge is the whole cell's, and needn't be the guest's oxidation state. Its images are corrected by Kumagai and Oba's scheme. Charges from 0 to +3 were tried. A learned potential relaxed over 100 starts in a cell, in its voids and its bonds, and at each charge r²SCAN relaxed the lowest few and some others. In cell 1 r²SCAN also started from low sites found there for Fe, Sn and W. In cell 2 r²SCAN also started from low sites found there for Au, Bi and La. The guest replaces no atom, so a slow reaction with the film could end lower. A charge has values only if r²SCAN leaves no loose electron, hole or spin in the film in at least half of the cells, though the film's own bonds may take up or give a pair of electrons. A level under 0 or over the gap lies in a band. Two of the film's atoms count as bonded up to 0.33 Å over their covalent radii's sum, unless both are Si, Ge, B or P and they share two or more N, O or C neighbours. A bond is listed as broken or made only if their distance also changes by over 0.5 Å, and a metal's contacts with metals, Si or Ge aren't listed.", "stablest_charge_at_mid-gap": {"r²SCAN": "+3", "r²SCAN+rVV10": "+3", "PBEsol": "+3", "HSE06": "+3", "DD-PBE0": "+3"}, "its_mean_energy_of_solution_eV": {"from_its_crystal": {"r²SCAN": -5.72, "r²SCAN+rVV10": -5.9, "PBEsol": -5.22}, "from_the_free_atom": {"r²SCAN": -9.73, "r²SCAN+rVV10": -10.09, "PBEsol": -9.75, "HSE06": -9.64, "DD-PBE0": -9.8}}, "references'_moments_μB": {"the_free_atom": 1.0, "an_atom_of_its_crystal": {"r²SCAN": 0.7, "r²SCAN+rVV10": 0.7, "PBEsol": 0.0}}, "methods_agree_on": {"the_sign_from_its_crystal": true, "the_sign_from_the_free_atom": true}, "by_charge": {"+3": {"mean_from_its_crystal_eV": {"r²SCAN": -5.72, "r²SCAN+rVV10": -5.9, "PBEsol": -5.22}, "mean_from_the_free_atom_eV": {"r²SCAN": -9.73, "r²SCAN+rVV10": -10.09, "PBEsol": -9.75, "HSE06": -9.64, "DD-PBE0": -9.8}, "r²SCAN_lowest_sites": {"cell 1": {"from_its_crystal_eV": -6.5, "charge_correction_in_that_eV": 0.91, "film's_bonds_changed": {"broken": {"Zr–O": 12, "Si–O": 1}, "made": {"Si–O": 2, "Zr–O": 11}}, "neighbours_Å": "O 1.91, O 2.03, O 2.23, O 2.34, O 2.36, O 2.44", "guest's_Bader_charge_e": 2.16, "cell's_moment_μB": 0, "atoms_within_3.6_Å_of_the_guest_xyz": "O -0.70 0.46 1.72; O 1.89 0.24 0.69; O 0.71 -2.05 -0.51; O 0.34 1.02 -2.08; O -1.58 1.64 -0.61; O -1.72 -1.73 -0.03; Si -0.73 -2.45 -1.14; Si -0.50 2.38 -1.64; O -1.15 -1.50 -2.41; Si 2.41 -0.77 1.91; O 0.53 3.27 -0.78; Si -1.37 0.94 3.08; O -3.49 0.23 0.29"}, "cell 2": {"charge_correction_in_that_eV": 1.37, "film's_bonds_changed": {"broken": {"Zr–O": 3}, "made": {"Zr–O": 2}}, "neighbours_Å": "O 2.02, O 2.07, O 2.17, O 2.18, O 2.18", "guest's_Bader_charge_e": 2.2, "cell's_moment_μB": 0, "atoms_within_3.6_Å_of_the_guest_xyz": "O -1.65 -1.09 -0.42; O 0.05 -1.20 1.69; O 1.33 -0.92 -1.45; O -1.00 1.16 -1.55; O 0.02 1.80 1.23; O 2.35 0.30 1.93; Zr -2.23 -0.27 -2.37; Si 2.63 -0.17 -2.15; Si 0.63 3.28 0.90; Zr 0.98 0.04 3.34; O 0.63 3.47 -0.67; Si -2.90 -2.12 -0.12"}}}}, "charges_with_no_value": {"0": "In r²SCAN an electron lies in the film, away from the guest, in most or all of the cells.", "+1": "In r²SCAN an electron lies in the film, away from the guest, in most or all of the cells.", "+2": "In r²SCAN an electron lies in the film, away from the guest, in most or all of the cells."}, "run_times": ["the guest's starting places, by geometry alone, 2 runs: 8 to 9 s each on 4 vCPUs (AMD EPYC 9755).", "relaxations with a learned potential, and not DFT, 16 runs (109 atoms): 5 to 24 s each on one shared H100.", "relaxations at each charge, in r²SCAN at the searches' cutoff, in our DFT code, 2 runs (109 atoms): 109 to 111 s each on one H100.", "relaxations at each charge, in r²SCAN at the searches' cutoff, in our DFT code, 8 runs (109 atoms): 243 to 1,859 s each on 4 vCPUs (AMD EPYC 9755).", "relaxations of the film with the guest taken out, in r²SCAN at the searches' cutoff, in our DFT code, 6 runs (108 atoms): 188 to 442 s each on 4 vCPUs (AMD EPYC 9755).", "single points in r²SCAN, with the search for lower states, in our DFT code, 5 runs (108 atoms): 103 to 233 s each on 8 vCPUs (AMD EPYC 9755).", "single points in r²SCAN, then r²SCAN+rVV10, then PBEsol, with the search for lower states, in our DFT code, 8 runs (108 to 109 atoms): 109 to 744 s each on 8 vCPUs (AMD EPYC, AMD EPYC 9755).", "single points in HSE06, then DD-PBE0, with the search for lower states, in our DFT code, 2 runs (108 atoms): 16 to 18 s each on one H200.", "single points in HSE06, then DD-PBE0, with the search for lower states, in our DFT code, 6 runs (109 atoms): 16 to 45 s each on one H100.", "the free atom in r²SCAN, in our DFT code (1 atoms): 70 s on 8 vCPUs (AMD EPYC).", "the free atom in r²SCAN+rVV10, in our DFT code (1 atoms): 98 s on 8 vCPUs (AMD EPYC).", "the free atom in PBEsol, in our DFT code (1 atoms): 54 s on 8 vCPUs (AMD EPYC).", "the free atom in HSE06, in our DFT code (1 atoms): 101 s on 8 vCPUs (AMD EPYC).", "the free atom in DD-PBE0, in our DFT code (1 atoms): 212 s on 8 vCPUs (AMD EPYC).", "the guest's own crystal, relaxed in r²SCAN, in our DFT code (2 atoms): 36 s on 8 vCPUs (AMD EPYC).", "the guest's own crystal, relaxed in r²SCAN+rVV10, in our DFT code (2 atoms): 35 s on 8 vCPUs (AMD EPYC).", "the guest's own crystal, relaxed in PBEsol, in our DFT code (2 atoms): 18 s on 8 vCPUs (AMD EPYC)."]}